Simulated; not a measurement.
{"formula": "SrB4O7", "space_group": "Pmn2_1", "property": "surface energy and band edges", "of": {"face": "(1 0 0)", "termination": "half a plane of SrO, with B at 1.30 Å beneath it as cut"}, "method": {"name": "r²SCAN on a slab, with HSE06 for the band edges that are marked so", "program": "dft", "known_error": "In our tests on ten faces, ionisation energies were on average 0.4 eV off in HSE06 and 0.8 in r²SCAN, and up to 1.1 and 1.7 too low (MgO), and seven faces' affinities 0.3 and 0.4 eV off on average, and up to 0.9 and 1.2; the surface energy is untested."}, "notes": ["The band edges are the crystal's own, and leave out the face's states in the gap.", "The cut leaves half of one plane on each side, and a face that ends in a whole plane can have very different values.", "The cut breaks 32.0 Sr–O (2.55 to 3.12 Å) and 5.3 B–O (1.45 Å) bonds per nm², besides 5.3 Sr–O (3.22 Å) contacts, for the two new faces together.", "The slab is bare and stoichiometric. A learned potential (PET-OMat) chose its cut and starting positions, from which r²SCAN relaxed it, with its middle held. A reconstruction may have been missed.", "The remaining notes are on the crystal's structure and ground state.", "The gap in r²SCAN is typically 20 to 30% too narrow, by our tests."], "caution": "Some of these results are doubtful; see the notes after them.", "structure": {"cell": {"a": 10.719, "b": 4.429, "c": 4.238}, "sites": [["Sr", "2a", 0, 0.2117, 0], ["B", "4b", 0.1217, 0.674, 0.4707], ["B", "4b", 0.249, 0.8218, 0.9954], ["O", "2a", 0, 0.7722, 0.5766], ["O", "4b", 0.1355, 0.7266, 0.1346], ["O", "4b", 0.1414, 0.357, 0.5421], ["O", "4b", 0.2223, 0.868, 0.6383]], "relaxed_in": "r²SCAN", "starting_structure": "a measured one from the Crystallography Open Database", "slab": {"atoms": 96, "thickness_A": 21.4, "surface_cell": {"a": 4.43, "b": 8.48, "gamma": 90.0}}}, "values": {"surface_energy_J_per_m2": 1.44, "ionisation_energy_eV": 5.32, "electron_affinity_eV": -2.69, "ionisation_energy_hse06_eV": 6.16, "electron_affinity_hse06_eV": -3.06, "filled_surface_states_above_valence_top_eV": 0.18, "tensile_surface_stress_averaged_over_directions_N_per_m": -1.5, "outer_atoms_move_out_from_slab_middle_A": {"Sr": -0.02, "O": 0.29}}, "ground_state": {"method": "r²SCAN", "program": "dft", "energy_above_hull_meV_per_atom": 0, "magnetic_order": "none"}, "notes_on_the_results": {"notes": ["The slab's lowest empty level lies 3.3 eV below the crystal's conduction band. It isn't counted as a state of the face, since it is bound by under 0.7 eV, if at all, and so probably spreads into the vacuum.", "The gap is wider than any in our tests, so the band edges may be off by more than in those.", "Another cut of this face gives 1.31 J/m², as the mean of its two sides."]}, "run_times": {"this_property": ["The learned potential PET-OMat, first guess at the structure, which DFT may not use (24 atoms): 24 s on 4 vCPUs (Intel Xeon).", "The learned potential PET-OMat, screening and relaxations of candidate slabs, 3 runs (at most 128 atoms): from 1.9 min (1 face) to 6.8 min (13 faces) on 16 vCPUs, summing to 11 min.", "r²SCAN relaxation in a fixed cell, 8 runs (cell with vacuum): from 18 s (24 atoms, 16 k-points, 5 steps) to 71 s (120 atoms, 8 k-points, 7 steps) on 16 vCPUs (AMD EPYC), summing to 5.3 min.", "r²SCAN single point, 10 runs: from 12 s (48 atoms, 45 k-points) to 56 s (120 atoms, 10 k-points, cell with vacuum) on 16 vCPUs (AMD EPYC), summing to 5.0 min.", "r²SCAN single point, 7 runs: from 14 s (24 atoms, 75 k-points) to 53 s (72 atoms, 6 k-points, cell with vacuum) on 4 vCPUs (AMD EPYC), summing to 2.8 min.", "r²SCAN single point with band energies, 4 runs (cell with vacuum): from 71 s (48 atoms, 25 k-points, bands at 56 k-points) to 2.3 min (120 atoms, 10 k-points, bands at 21 k-points) on 16 vCPUs (AMD EPYC), summing to 7.3 min.", "r²SCAN single point with band energies, 2 runs (24 atoms, 36 k-points, bands at 1 k-point): 12 to 14 s each on 4 vCPUs (AMD EPYC).", "HSE06 single point with band energies (24 atoms, 36 k-points, bands at 3 k-points): 26 s on 16 vCPUs (AMD EPYC).", "HSE06 single point, 4 runs (cell with vacuum): from 61 s (24 atoms, 9 k-points) to 15 min (72 atoms, 6 k-points) on 16 vCPUs (AMD EPYC), summing to 31 min.", "Together these used 16 vCPU-hours.", "These runs were for 4 cuts of its faces together."]}}